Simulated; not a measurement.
{"formula": "Cs3SiS3", "space_group": "C2/m", "property": "relaxed structure and formation energy", "method": {"name": "r²SCAN+rVV10", "program": "dft"}, "notes": ["A learned potential took the relaxation's first steps, and DFT finished it. No distortion of lower symmetry was looked for, except any that an order of spins or orbitals brings, so the crystal may be unstable against one.", "The hull is built from a list of measured and predicted phases of these elements, in the same method. Most of those were relaxed by a learned potential and then loosely by DFT, which in a few left the potential's cell as it was.", "A label such as Cs1 counts that element's sites, in the structure's order.", "The formation energy is relative to bcc Cs, diamond Si and orthorhombic S₈.", "Our list of phases has no other structure of this formula, so none was compared.", "The gap in r²SCAN+rVV10 is typically 20 to 30% too narrow, by our tests."], "values": {"formation_energy_eV_per_atom": -1.368, "energy_above_hull_meV_per_atom": 0, "cohesive_energy_eV_per_atom": 3.71, "band_gap_eV": 2.83, "gap_is_direct": false, "least_direct_gap_eV": 3.0, "density_g_per_cm3": 3.68, "volume_Å3_per_atom": 33.68, "magnetic_order": "none", "dimensions_of_bonding": 3, "is_polar": false, "nearest_neighbours_Å": {"Si–S": 2.15, "Cs–S": 3.41}, "neighbours": {"Cs1": "6 S (2 at 3.41, 2 at 3.51 and 2 at 3.67 Å)", "Cs2": "6 S (2 at 3.47, 2 at 3.48 and 2 at 3.61 Å)", "Cs3": "6 S at 3.54 to 3.58 Å", "Si": "3 S at 2.15 Å and 1 Si at 2.43 Å [SiS₃, with angles of 109°]", "S1": "1 Si at 2.15 Å and 6 Cs at 3.51 to 3.61 Å", "S2": "1 Si at 2.15 Å and 6 Cs at 3.41 to 3.67 Å"}, "shortest_distances_of_other_pairs_Å": {"Cs–Si": 3.96}, "lowest_mixture_of_other_formulas": [{"formula": "Cs4SiS4", "space_group": "P-43n", "share_of_atoms": 0.964, "formation_energy_eV_per_atom": -1.413, "structure_is_by_analogy": true}, {"formula": "Si", "share_of_atoms": 0.036}], "energy_above_that_mixture_meV_per_atom": -5}, "structure": {"cell": {"a": 9.227, "b": 13.295, "c": 8.512, "beta": 115.41}, "sites": [["Cs", "4e", 0.25, 0.25, 0], ["Cs", "4h", 0, 0.1738, 0.5], ["Cs", "4i", 0.2681, 0, 0.3135], ["Si", "4i", 0.3915, 0, 0.8539], ["S", "4i", 0.1608, 0, 0.8607], ["S", "8j", 0.0898, 0.3681, 0.2828]], "relaxed_in": "r²SCAN+rVV10", "before_relaxation": {"source": "a calculated one, made by putting other elements into a structure from the Materials Project or the Crystallography Open Database and relaxing it with the learned potential PET-OMat", "space_group": "C2/m", "cell": {"a": 9.399, "b": 13.521, "c": 8.785, "beta": 116.38}, "sites": [["Cs", "4e", 0.25, 0.25, 0], ["Cs", "4h", 0, 0.1745, 0.5], ["Cs", "4i", 0.2714, 0, 0.31], ["Si", "4i", 0.3919, 0, 0.854], ["S", "4i", 0.1629, 0, 0.858], ["S", "8j", 0.0904, 0.3699, 0.2806]]}}, "notes_on_the_results": {"notes": ["The relaxed crystal is itself among the listed phases, one built by analogy with a form of K₃GeS₃.", "No moments survive from a start with parallel spins.", "The band gap is indirect, from a point near k = (0.24, 1, −0.03) to Γ. The least direct gap lies at a point near k = (0.3, 1, −0.1). Here k is in the reciprocal axes of the conventional cell."], "on_the_method": {"known_error": "On compounds with a large volume per atom in our tests, it missed measured formation enthalpies by 0.06 eV per atom and volumes by 1.7% on average. Its competing phases and elements may have used any of our builds. Put on one zero, their energies agreed within 0.13 meV per atom in nine of ten, but about one magnetic run in fifty ended in another state."}}, "run_times": {"relaxation_and_ground_state": ["r²SCAN+rVV10 single point, 2 runs (14 atoms): 8 s (3×3×3 k-mesh, spin-polarised) and 11 s (84 k-points) on 16 vCPUs (Intel Xeon).", "r²SCAN+rVV10 relaxation (14 atoms, 3×3×3 k-mesh, 5 steps): 14 s on 16 vCPUs (Intel Xeon).", "r²SCAN+rVV10 single point with band energies, 3 runs (14 atoms, 3×3×3 k-mesh): from 11 s (bands at 39 k-points) to 19 s (bands at 40 k-points) on 16 vCPUs (Intel Xeon), summing to 42 s.", "r²SCAN+rVV10 single point with band energies (14 atoms, 3×3×3 k-mesh, bands at 10 k-points): 19 s on 4 vCPUs (Intel Xeon).", "Together these used 21 vCPU-minutes."]}}